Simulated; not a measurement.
{"formula": "La8FeSn2", "space_group": "C2/m", "property": "relaxed structure and formation energy", "method": {"name": "r²SCAN", "program": "dft", "known_error": "On magnetic metals in our tests, it missed measured formation enthalpies by 0.08 eV per atom and volumes by 2% on average. Its competing phases and elements may have used any of our builds. Put on one zero, their energies agreed within 0.13 meV per atom in nine of ten, but about one magnetic run in fifty ended in another state."}, "notes": ["The values with spin–orbit coupling rest on a further run, with no atom moved and the spins started along c. All the others leave it out.", "The hull is built from a list of measured and predicted phases of these elements, in the same method. Most of those were relaxed by a learned potential and then loosely by DFT, which in a few left the potential's cell as it was.", "In our tests the cohesive energies of 22 transition metals missed by 0.4 eV per atom on average, and a compound carries its elements' errors in proportion.", "The states at the Fermi level are averaged over about 0.1 eV.", "A label such as La1 counts that element's sites, in the structure's order.", "The formation energy is relative to double hcp La, ferromagnetic bcc Fe and grey Sn.", "Our list of phases has no other structure of this formula, so none was compared.", "r²SCAN puts the magnetic metals Cr, Fe and Co too low in energy beside many of their compounds, so one that has been made can seem unstable, most of all where that element is among its competing phases. In our tests, the formation energies of CoSb, Co₂P, Zr₂Co, HfCo₂, FeGe, FeSi and Cr₃Si lay about 0.1 to 0.2 eV per atom above measured ones, but those of Pt's alloys with Cr or Fe (CrPt₃, FePt, FePt₃ and Fe₃Pt) lay about as far below. r²SCAN puts grey tin, the reference for Sn, about 0.1 eV per atom too far below white tin, the metal (against the real difference in Mehl et al., arXiv:2010.07168). So a metal's formation energy can be about 0.1 eV too high for each Sn atom, as our fit to measured intermetallics also finds, with a wide scatter. That changes its energy above the hull only where elemental Sn is a competing phase.", "r²SCAN can give a metal moments that are too large, or that the real one lacks, and can choose the wrong order."], "caution": "Some of these results are doubtful; see the notes after them.", "structure": {"cell": {"a": 18.837, "b": 5.654, "c": 6.846, "beta": 109.4}, "sites": [["La", "4i", 0.0843, 0, 0.7825], ["La", "4i", 0.1458, 0, 0.3584], ["La", "4i", 0.2812, 0, 0.8238], ["La", "4i", 0.4986, 0, 0.7811], ["Fe", "2a", 0, 0, 0], ["Sn", "4i", 0.3311, 0, 0.351]], "relaxed_in": "r²SCAN", "before_relaxation": {"source": "a calculated one from the Alexandria database", "space_group": "C2/m", "cell": {"a": 18.561, "b": 5.693, "c": 6.88, "beta": 110.69}, "sites": [["La", "4i", 0.0875, 0, 0.7942], ["La", "4i", 0.1404, 0, 0.3622], ["La", "4i", 0.284, 0, 0.8198], ["La", "4i", 0.499, 0, 0.7816], ["Fe", "2a", 0, 0, 0], ["Sn", "4i", 0.328, 0, 0.3451]]}}, "values": {"formation_energy_eV_per_atom": -0.331, "energy_above_hull_meV_per_atom": 74, "cohesive_energy_eV_per_atom": 4.21, "band_gap_eV": 0.0, "states_at_fermi_level_per_eV_per_atom": 0.84, "unenhanced_sommerfeld_coefficient_mJ_per_K2_per_mol_of_atoms": 1.98, "density_g_per_cm3": 6.78, "volume_Å3_per_atom": 31.26, "magnetic_order": "ferromagnetic", "kind_of_order_is_decided_in_this_method": false, "net_moment_μB_per_formula_unit": 1.41, "formation_energy_with_spin_orbit_eV_per_atom": -0.33, "band_gap_with_spin_orbit_eV": 0.0, "states_at_fermi_level_with_spin_orbit_per_eV_per_atom": 0.85, "dimensions_of_bonding": 3, "is_polar": false, "nearest_neighbours_Å": {"La–Fe": 2.51, "La–La": 2.98, "La–Sn": 3.4}, "neighbours": {"La1": "1 Fe at 2.51 Å, 9 La at 3.25 to 4.14 Å and 2 Sn at 3.51 Å", "La2": "1 Fe at 3.01 Å, 7 La at 3.35 to 3.82 Å and 3 Sn (2 at 3.40 and 1 at 3.51 Å)", "La3": "10 La (4 at 3.35 to 3.62 and 6 at 4.13 to 4.20 Å) and 4 Sn (1 at 3.41, 2 at 3.50 and 1 at 3.66 Å)", "La4": "8 La (3 at 2.98 to 3.25 and 5 at 3.82 to 4.20 Å), 2 Fe at 3.20 Å and 2 Sn at 3.53 and 3.61 Å", "Fe": "8 La (2 at 2.51, 2 at 3.01 and 4 at 3.20 Å, the nearest two 180° apart)", "Sn": "11 La at 3.40 to 3.66 Å"}, "lowest_mixture_of_other_formulas": [{"formula": "La3Sn", "space_group": "Pm-3m", "share_of_atoms": 0.727, "formation_energy_eV_per_atom": -0.556, "structure_is_from": "the Materials Project"}, {"formula": "La", "share_of_atoms": 0.182}, {"formula": "Fe", "share_of_atoms": 0.091}], "energy_above_that_mixture_meV_per_atom": 74}, "notes_on_the_results": {"notes": ["DFT reaches this structure both by itself and after a learned potential has taken the relaxation's first steps. No distortion of lower symmetry was looked for, except any that an order of spins or orbitals brings, so the crystal may be unstable against one.", "The magnetic order is undecided, since the lowest states are too close to rank with confidence."]}, "run_times": {"relaxation_and_ground_state": ["The learned potential PET-OMat, first guess at the structure, which DFT may not use (11 atoms): 7 s on 4 vCPUs (AMD EPYC).", "r²SCAN single point, 3 runs (11 atoms): from 25 s to 30 s (both of those: 36 k-points, spin-polarised) on 4 vCPUs (AMD EPYC), summing to 81 s.", "r²SCAN single point, 21 runs (spin-polarised): from 19 s (11 atoms, 144 k-points, light settings) to 8.4 min (44 atoms, 96 k-points) on 16 vCPUs (AMD EPYC), summing to 24 min.", "r²SCAN relaxation, 4 runs (spin-polarised): from 32 s (11 atoms, 48 k-points, 5 steps) to 1.8 min (22 atoms, 81 k-points, 8 steps) on 16 vCPUs (AMD EPYC), summing to 5.0 min.", "r²SCAN single point with band energies (11 atoms, 384 k-points, bands at 204 k-points, spin-polarised): 99 s on 16 vCPUs (AMD EPYC).", "r²SCAN single point with density of states (11 atoms, 60 k-points, 480-point k-mesh for the density of states, spin-polarised): 44 s on 16 vCPUs (AMD EPYC).", "r²SCAN+SOC single point with density of states (11 atoms, 60 k-points, 480-point k-mesh for the density of states): 3.2 min on 16 vCPUs (AMD EPYC).", "Together these used 9.3 vCPU-hours."]}}